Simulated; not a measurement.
{"formula": "Zr2SnC", "space_group": "P6_3/mmc", "property": "relaxed structure and ground state", "method": {"name": "BEEF-vdW", "program": "VASP 6.6.1", "in_general": "The crystal is relaxed with density functional theory in VASP, a plane-wave PAW code, using BEEF-vdW, a nonlocal van der Waals functional that was trained on molecules, solids and surfaces, with spin. DFT starts from a learned potential's guess (PET-MAD or PET-OMat) where that lies near the starting structure, and from the starting structure too where the guess goes far. A few collinear magnetic orders are tried wherever a moment survives, and the relaxation keeps the starting symmetry unless such an order lowers it. All this is at 0 K, for perfectly ordered crystals, without zero-point energy, spin–orbit coupling or a Hubbard U. VASP gives the energies, forces and stresses, and our own optimiser moves the atoms and the cell, with the stress corrected for the finite cutoff."}, "values": {"volume_Å3_per_atom": 18.22, "density_g_per_cm3": 7.14, "formation_energy_eV_per_atom": -0.775, "band_gap_eV": 0.0, "magnetic_order": "none"}, "structure": {"cell": {"a": 3.382, "c": 14.713}, "sites": [["Zr", "4f", "1/3", "2/3", 0.5849], ["Sn", "2c", "1/3", "2/3", 0.25], ["C", "2a", 0, 0, 0]], "relaxed_in": "BEEF-vdW", "starting_structure": "a calculated one from the Materials Project", "before_relaxation": {"space_group": "P6_3/mmc", "cell": {"a": 3.377, "c": 14.655}, "sites": [["Zr", "4f", "1/3", "2/3", 0.5849], ["Sn", "2c", "1/3", "2/3", 0.25], ["C", "2a", 0, 0, 0]]}}, "notes_on_the_results": {"notes": ["Relaxed Zr₂SnC: space group P6_3/mmc, 8 atoms in the primitive cell, 18.22 Å³ per atom, 7.14 g/cm³", "Neighbours: Zr has 3 C at 2.32 Å, 3 Sn at 3.12 Å and 9 Zr (3 at 3.17 and 6 at 3.38 Å). Sn has 6 Zr at 3.12 Å and 6 Sn at 3.38 Å [anticuboctahedron]. C has 6 Zr at 2.32 Å [CZr₆ octahedron, angles 86 to 94°].", "Formation energy: −0.775 eV per atom, from hcp Zr (space group P6_3/mmc), grey Sn (space group Fd-3m) and graphite (space group P6_3/mmc).", "Magnetism: no moments. No lower state came from starting with parallel spins.", "Band gap (BEEF-vdW): none, so it is a metal. The density of states at the Fermi level, averaged over about 0.1 eV, is 0.42 per eV per atom."]}, "run_times": {"this_calculation": ["VASP, BEEF-vdW single point, 4 runs (8 atoms): from 44 s (300 k-points, light settings) to 1.7 min (432 k-points) on 16 vCPUs (AMD EPYC), summing to 4.8 min.", "The learned potential PET-OMat, finite-difference Hessian to precondition DFT's relaxation, 2 runs (8 atoms): 10 s each on 4 vCPUs (AMD EPYC).", "VASP, BEEF-vdW relaxation, 2 runs (8 atoms, 4 steps): 2.9 min (162 k-points) and 3.5 min (432 k-points) on 16 vCPUs (AMD EPYC).", "VASP, BEEF-vdW single point with band energies (8 atoms, 432 k-points, bands at 96 k-points): 2.9 min on 16 vCPUs (AMD EPYC).", "Together these used 3.8 vCPU-hours."]}}